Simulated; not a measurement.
{"formula": "KAuBrCl2", "space_group": "C2/m", "property": "Mössbauer parameters", "of": {"nucleus": "197Au"}, "method": {"name": "r²SCAN+rVV10", "program": "dft", "known_error": "Those of linear gold(I) were 11 to 38% too small, and those of square-planar gold(III) up to 1.9 mm/s off, most of all where the measured one is near zero."}, "notes": ["Spin–orbit coupling is left out, which can move the gradients at and beside Au. In our tests it moved some heavy elements' by next to nothing, and Bi's in Bi₂Se₃ by over half.", "The remaining notes are on the crystal's structure and ground state.", "With spin–orbit coupling a gap in r²SCAN+rVV10 is usually too narrow, so it needn't be nearer the real one than the gap without."], "caution": "The crystal's structure or ground state is in some doubt; see the notes after the results.", "structure": {"cell": {"a": 11.368, "b": 6.78, "c": 8.205, "beta": 114.69}, "sites": [["K", "4i", 0.2128, 0, 0.7153], ["Au", "2a", 0, 0, 0], ["Au", "2d", 0, 0.5, 0.5], ["Br", "4i", 0.2339, 0, 0.1261], ["Cl", "8j", 0.0583, 0.2584, 0.3468]], "relaxed_in": "r²SCAN+rVV10", "starting_structure": "a calculated one, made by putting other elements into a structure from the Materials Project or the Crystallography Open Database and relaxing it with the learned potential PET-OMat"}, "values": {"sites": {"Au1": {"isomer_shift_mm_per_s": null, "quadrupole_splitting_mm_per_s": -3.84, "Vzz_1e21_V_per_m2": -36.1, "asymmetry": 0.11, "Vzz_axis": "towards a neighbouring Br"}, "Au2": {"isomer_shift_mm_per_s": null, "quadrupole_splitting_mm_per_s": -0.24, "Vzz_1e21_V_per_m2": -2.22, "asymmetry": 0.47, "Vzz_axis": "at 63° to its shortest bond (to Cl)"}}}, "ground_state": {"method": "r²SCAN+rVV10", "program": "dft", "energy_above_hull_meV_per_atom": 17, "magnetic_order": "none"}, "notes_on_the_results": {"notes": ["The parameters are for atoms at rest. Velocities are for the γ ray of 77.3 keV. The splitting has the sign of eQVzz, for the ground level's tabulated quadrupole moment Q of +547 mb (Stone, IAEA, INDC(NDS)-0833, 2021). A site's number counts its element's sites in the structure's order.", "At Au1 the isomer shift comes out as +0.06 mm/s.", "At Au2 the isomer shift comes out as +0.07 mm/s.", "By Löwdin's projections in the DFT code, Au1's d orbitals hold 9.70 electrons, and dxy + dx²−y² − (dxz + dyz)/2 − dz² is +0.22, with z along the axis of Vzz; Au2's d orbitals hold 9.29 electrons, and dxy + dx²−y² − (dxz + dyz)/2 − dz² is −0.23, with z along the axis of Vzz. These counts move charge from anions to cations, so they compare only between sites with like neighbours, and to about 0.03 electron. A positive imbalance makes Vzz more positive, but uneven p orbitals, which aren't counted, often outweigh it.", "The isomer shift is against a source in Pt, from the density at the nucleus by a straight line that is fitted to the measured shifts of 12 sites. It misses those by nearly a fifth of their range, so the shift isn't given as a value.", "The remaining notes are on the crystal's structure and ground state.", "In our tests on compounds of Rh, Ir, Pd, Pt or Au with oxygen or a halogen, so narrow a gap in r²SCAN+rVV10 was typically 45 to 65% narrower than HSE06's, which may itself be too wide."]}, "run_times": {"this_property": ["r²SCAN+rVV10 single point with electric field gradients (10 atoms, 144 k-points): 17 s on 4 vCPUs (Intel Xeon).", "r²SCAN+rVV10 single point (10 atoms, 144 k-points): 24 s on 16 vCPUs (Intel Xeon).", "Together these used 7.5 vCPU-minutes."]}}